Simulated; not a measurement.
{"formula": "Ag4CuF5", "space_group": "I4/m", "property": "magnetic moments under pressure", "method": {"name": "r²SCAN, from cells of slightly less and more volume with the shape and atoms relaxed, at 0 K", "program": "dft", "known_error": "In our tests of r²SCAN on three strongly magnetic metals, the net moment's fall with pressure was within 12% of the measured one in two of them, but three times too small in YFe₂, and in 29 crystals whose d ln m/d ln V was 1 or more, another meta-GGA found no magnetic order in half, and typically differed by a factor of two in the rest."}, "notes": ["The remaining notes are on the crystal's structure and ground state.", "Without a U, r²SCAN can turn an insulating oxide or halide with moments into a metal.", "r²SCAN can give a metal moments that are too large, or that the real one lacks, and can choose the wrong order."], "caution": "The crystal's structure or ground state is in some doubt; see the notes after the results.", "structure": {"cell": {"a": 8.691, "c": 3.724}, "sites": [["Ag", "8h", 0.1421, 0.405, 0], ["Cu", "2a", 0, 0, 0], ["F", "2b", 0, 0, 0.5], ["F", "8h", 0.1338, 0.8049, 0]], "relaxed_in": "r²SCAN", "starting_structure": "a calculated one from the Open Quantum Materials Database"}, "values": {"log_moment_slope_with_log_volume": 0.05, "hydrostatic_bulk_modulus_GPa": 77.8}, "ground_state": {"method": "r²SCAN", "program": "dft", "energy_above_hull_meV_per_atom": 12, "magnetic_order": "antiferromagnetic"}, "notes_on_the_results": {"notes": ["With 2% less and more volume (steps of 0.02 in ln V), and the shape and atoms relaxed, in the same magnetic order, the pressure changes by +1.62 and −1.49 GPa, which is a bulk modulus of 77.8 GPa. Each 1% of volume changes a by 0.45% and c by 0.11%.", "The integral of the spin density's size, which is 0.10 μB per atom, changes by −0.20% when squeezed and by −0.01% when stretched, so d ln m/d ln V is 0.05.", "The remaining notes are on the crystal's structure and ground state.", "In its magnetic order, a distortion strains the crystal by up to 2.8% and shifts atoms by up to 0.04 Å, which is averaged out in the structure that is given."]}, "run_times": {"this_property": ["r²SCAN relaxation in a fixed cell, 11 runs (20 atoms, 336 k-points, spin-polarised): from 83 s (3 steps) to 2.9 min (4 steps) on 16 vCPUs (AMD EPYC), summing to 23 min."]}}